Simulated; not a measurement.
{"series": "Ions by the loss of iBu from AlHₙ(iBu), in the gas", "what_changes": "the number of H ligands, n", "about": "These values are gathered from the members' own records, and the series may have further members that aren't given here. A pair of members is compared in the methods that have both. The methods disagree on it if two put it in opposite orders, each by more than any stated margin, and it's otherwise too close to tell if one is within that margin. Signs are counted likewise. A percentage is null where the mean size is within the margin. Agreement between methods doesn't show that they're right.", "quantities": [{"quantity": "the threshold at 0 K of dissociative attachment, with the electron on what is lost, in eV", "methods_and_checks": ["A threshold is the least energy that an electron has to bring for the parts at rest, with no barrier or resonance calculated, and a negative one means that the step gives out energy. Single points in PySCF, in a triple-zeta basis with diffuse functions (quadruple zeta for CCSD(T)), on ωB97X-D3(BJ) structures, with a shared spin–orbit shift and, unless the value is vertical, zero-point energy. A member may never have been made. Each ion has the lowest form that any start reached. Other isomers weren't searched for, and may lie lower. Thresholds of attachment aren't checked against measurements."], "members": [{"member": "e⁻ + Al(iBu) → Al + iBu⁻", "ωB97M-V": 2.8, "PBE0-D3(BJ)": 2.76, "r²SCAN-D4": 2.63, "B2GP-PLYP-D3(BJ)": 2.77, "CCSD(T)": 2.71}, {"member": "e⁻ + AlH(iBu) → AlH + iBu⁻", "ωB97M-V": 1.6, "PBE0-D3(BJ)": 1.96, "r²SCAN-D4": 2.01, "B2GP-PLYP-D3(BJ)": 1.81, "CCSD(T)": 1.66}, {"member": "e⁻ + AlH2(iBu) → AlH2 + iBu⁻", "ωB97M-V": 3.33, "PBE0-D3(BJ)": 3.22, "r²SCAN-D4": 3.1, "B2GP-PLYP-D3(BJ)": 3.27, "CCSD(T)": 3.23}], "agreement": {"margin": 0.05, "all methods": {"on_each_member's_sign": {"agree": 3, "disagree": 0}, "on_each_pair's_order": {"agree": 3, "disagree": 0}}, "PBE0-D3(BJ) against ωB97M-V": {"on_each_member's_sign": {"agree": 3, "disagree": 0}, "on_each_pair's_order": {"agree": 3, "disagree": 0}, "mean_difference": 0.07, "mean_absolute_difference_as_percent_of_the_mean_size": 6.6, "mean_absolute_difference_in_changes_between_members_as_percent_of_their_mean_size": 27.2}, "r²SCAN-D4 against ωB97M-V": {"on_each_member's_sign": {"agree": 3, "disagree": 0}, "on_each_pair's_order": {"agree": 3, "disagree": 0}, "mean_difference": 0.00333, "mean_absolute_difference_as_percent_of_the_mean_size": 10.5, "mean_absolute_difference_in_changes_between_members_as_percent_of_their_mean_size": 37.0}, "B2GP-PLYP-D3(BJ) against ωB97M-V": {"on_each_member's_sign": {"agree": 3, "disagree": 0}, "on_each_pair's_order": {"agree": 3, "disagree": 0}, "mean_difference": 0.04, "mean_absolute_difference_as_percent_of_the_mean_size": 3.9, "mean_absolute_difference_in_changes_between_members_as_percent_of_their_mean_size": 15.6}, "CCSD(T) against ωB97M-V": {"on_each_member's_sign": {"agree": 3, "disagree": 0}, "on_each_pair's_order": {"agree": 3, "disagree": 0}, "mean_difference": -0.0433, "mean_absolute_difference_as_percent_of_the_mean_size": 3.2, "mean_absolute_difference_in_changes_between_members_as_percent_of_their_mean_size": 9.2}}}, {"quantity": "the threshold at 0 K of dissociative ionisation, in eV", "methods_and_checks": ["A threshold is the least energy that an electron has to bring for the parts at rest, with no barrier or resonance calculated, and a negative one means that the step gives out energy. Single points in PySCF, in a triple-zeta basis with diffuse functions (quadruple zeta for CCSD(T)), on ωB97X-D3(BJ) structures, with a shared spin–orbit shift and, unless the value is vertical, zero-point energy. A member may never have been made. Each ion has the lowest form that any start reached. Other isomers weren't searched for, and may lie lower. The check that follows covers only the members that are marked as within it. On 16 measured thresholds of dissociative ionisation (of halomethanes, three hydrides and three carbonyls), ωB97M-V is off by a mean of 0.25 eV (2.1%), which passes the limit of 3% that was set beforehand, as do its trends."], "members": [{"member": "e⁻ + Al(iBu) → Al⁺ + iBu + 2 e⁻", "ωB97M-V": 8.52, "PBE0-D3(BJ)": 8.78, "r²SCAN-D4": 8.7, "B2GP-PLYP-D3(BJ)": 8.64, "CCSD(T)": 8.78}, {"member": "e⁻ + AlH(iBu) → AlH⁺ + iBu + 2 e⁻", "ωB97M-V": 9.86, "PBE0-D3(BJ)": 10.02, "r²SCAN-D4": 9.93, "B2GP-PLYP-D3(BJ)": 9.91, "CCSD(T)": 10.05}, {"member": "e⁻ + AlH2(iBu) → AlH2⁺ + iBu + 2 e⁻", "ωB97M-V": 10.37, "PBE0-D3(BJ)": 10.37, "r²SCAN-D4": 10.3, "B2GP-PLYP-D3(BJ)": 10.31, "CCSD(T)": 10.43}], "agreement": {"margin": 0.05, "all methods": {"on_each_member's_sign": {"agree": 3, "disagree": 0}, "on_each_pair's_order": {"agree": 3, "disagree": 0}}, "PBE0-D3(BJ) against ωB97M-V": {"on_each_member's_sign": {"agree": 3, "disagree": 0}, "on_each_pair's_order": {"agree": 3, "disagree": 0}, "mean_difference": 0.14, "mean_absolute_difference_as_percent_of_the_mean_size": 1.5, "mean_absolute_difference_in_changes_between_members_as_percent_of_their_mean_size": 14.1}, "r²SCAN-D4 against ωB97M-V": {"on_each_member's_sign": {"agree": 3, "disagree": 0}, "on_each_pair's_order": {"agree": 3, "disagree": 0}, "mean_difference": 0.06, "mean_absolute_difference_as_percent_of_the_mean_size": 1.1, "mean_absolute_difference_in_changes_between_members_as_percent_of_their_mean_size": 13.5}, "B2GP-PLYP-D3(BJ) against ωB97M-V": {"on_each_member's_sign": {"agree": 3, "disagree": 0}, "on_each_pair's_order": {"agree": 3, "disagree": 0}, "mean_difference": 0.0367, "mean_absolute_difference_as_percent_of_the_mean_size": 0.8, "mean_absolute_difference_in_changes_between_members_as_percent_of_their_mean_size": 9.7}, "CCSD(T) against ωB97M-V": {"on_each_member's_sign": {"agree": 3, "disagree": 0}, "on_each_pair's_order": {"agree": 3, "disagree": 0}, "mean_difference": 0.17, "mean_absolute_difference_as_percent_of_the_mean_size": 1.8, "mean_absolute_difference_in_changes_between_members_as_percent_of_their_mean_size": 10.8}}}, {"quantity": "the threshold at 0 K of dissociative attachment, with the electron on what remains, in eV", "methods_and_checks": ["A threshold is the least energy that an electron has to bring for the parts at rest, with no barrier or resonance calculated, and a negative one means that the step gives out energy. Single points in PySCF, in a triple-zeta basis with diffuse functions (quadruple zeta for CCSD(T)), on ωB97X-D3(BJ) structures, with a shared spin–orbit shift and, unless the value is vertical, zero-point energy. A member may never have been made. Each ion has the lowest form that any start reached. Other isomers weren't searched for, and may lie lower. Thresholds of attachment aren't checked against measurements."], "members": [{"member": "e⁻ + Al(iBu) → Al⁻ + iBu", "ωB97M-V": 2.55, "PBE0-D3(BJ)": 2.19, "r²SCAN-D4": 1.95, "B2GP-PLYP-D3(BJ)": 2.45, "CCSD(T)": 2.38}, {"member": "e⁻ + AlH(iBu) → AlH⁻ + iBu", "ωB97M-V": 1.61, "PBE0-D3(BJ)": 1.57, "r²SCAN-D4": 1.5, "B2GP-PLYP-D3(BJ)": 1.69, "CCSD(T)": 1.56}, {"member": "e⁻ + AlH2(iBu) → AlH2⁻ + iBu", "ωB97M-V": 2.29, "PBE0-D3(BJ)": 2.15, "r²SCAN-D4": 2.08, "B2GP-PLYP-D3(BJ)": 2.33, "CCSD(T)": 2.22}], "agreement": {"margin": 0.05, "all methods": {"on_each_member's_sign": {"agree": 3, "disagree": 0}, "on_each_pair's_order": {"agree": 2, "disagree": 1}}, "PBE0-D3(BJ) against ωB97M-V": {"on_each_member's_sign": {"agree": 3, "disagree": 0}, "on_each_pair's_order": {"agree": 2, "disagree": 0, "too_close_to_tell": 1}, "mean_difference": -0.18, "mean_absolute_difference_as_percent_of_the_mean_size": 8.4, "mean_absolute_difference_in_changes_between_members_as_percent_of_their_mean_size": 34.0}, "r²SCAN-D4 against ωB97M-V": {"on_each_member's_sign": {"agree": 3, "disagree": 0}, "on_each_pair's_order": {"agree": 2, "disagree": 1}, "mean_difference": -0.307, "mean_absolute_difference_as_percent_of_the_mean_size": 14.3, "mean_absolute_difference_in_changes_between_members_as_percent_of_their_mean_size": 52.1}, "B2GP-PLYP-D3(BJ) against ωB97M-V": {"on_each_member's_sign": {"agree": 3, "disagree": 0}, "on_each_pair's_order": {"agree": 3, "disagree": 0}, "mean_difference": 0.00667, "mean_absolute_difference_as_percent_of_the_mean_size": 3.4, "mean_absolute_difference_in_changes_between_members_as_percent_of_their_mean_size": 19.1}, "CCSD(T) against ωB97M-V": {"on_each_member's_sign": {"agree": 3, "disagree": 0}, "on_each_pair's_order": {"agree": 3, "disagree": 0}, "mean_difference": -0.0967, "mean_absolute_difference_as_percent_of_the_mean_size": 4.5, "mean_absolute_difference_in_changes_between_members_as_percent_of_their_mean_size": 12.8}}}]}